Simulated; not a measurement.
{"formula": "Mg5AgAu4", "space_group": "P4/mmm", "property": "electric field gradients and quadrupole couplings", "method": {"name": "r²SCAN", "program": "dft", "known_error": "In our tests on 74 crystals, 83 quadrupole couplings of various elements lay typically 10% from the measured ones, and within 25% four times in five, though small ones can be far off."}, "notes": ["Spin–orbit coupling is left out, which can move the gradients at and beside Au. In our tests it moved some heavy elements' by next to nothing, and Bi's in Bi₂Se₃ by over half."], "caution": "Some of these results are doubtful; see the notes after them.", "structure": {"cell": {"a": 3.283, "c": 16.317}, "sites": [["Mg", "1a", 0, 0, 0], ["Mg", "2g", 0, 0, 0.1989], ["Mg", "2g", 0, 0, 0.3963], ["Ag", "1d", 0.5, 0.5, 0.5], ["Au", "2h", 0.5, 0.5, 0.0996], ["Au", "2h", 0.5, 0.5, 0.2993]], "relaxed_in": "r²SCAN", "starting_structure": "a calculated one from the Alexandria database"}, "values": {"sites": null}, "ground_state": {"method": "r²SCAN", "program": "dft", "energy_above_hull_meV_per_atom": 7, "magnetic_order": "none"}, "notes_on_the_results": {"notes": ["The gradients are for atoms at rest. Vzz is the tensor's principal value of largest size, in 10²¹ V/m², and η its asymmetry. C_Q is the size of eQVzz/h, for ¹⁹⁷Au, which has spin 3/2 and Q = +547 mb (Stone, IAEA, INDC(NDS)-0833, 2021). A site's number counts its element's sites in the structure's order. None is given as a value, since a gradient at Au didn't settle.", "The gradient at Au1 didn't settle, since its Vzz of about −1.01 changes by 0.45 on a coarser mesh of k-points.", "The gradient at Au2 didn't settle, since its Vzz of about −0.70 changes by 0.33 on a coarser mesh of k-points.", "Vzz at other sites: Mg1 −0.02, Mg2 under 0.005 in size, Mg3 under 0.005 in size, Ag +0.90. Vzz at Ag is unsure, since it changes much with the k-points.", "At another element's site that isn't called unsure, a coarser mesh of k-points may change the gradient by up to a quarter, or by 0.04 × 10²¹ V/m² where it is small."]}, "run_times": {"this_property": ["r²SCAN single point with electric field gradients, 2 runs (10 atoms, 800 eV cutoff): 19 s (1,176 k-points) and 38 s (2,352 k-points) on 16 vCPUs (AMD EPYC)."]}}